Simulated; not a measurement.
{"series": "Wet etching by HF, with 3 further water molecules: Ge–H, with H or SiH₃ on the centre", "what_changes": "the number of SiH₃ groups on the centre", "about": "These values are gathered from the members' own records, and the series may have further members that aren't given here. A pair of members is compared in the methods that have both. The methods disagree on it if two put it in opposite orders, each by more than any stated margin, and it's otherwise too close to tell if one is within that margin. Signs are counted likewise. A percentage is null where the mean size is within the margin. Agreement between methods doesn't show that they're right.", "quantities": [{"quantity": "the free-energy barrier at 25 °C, in kJ/mol, as the largest rise from the separate reactants, their complex or an intermediate", "methods_and_checks": ["Each cluster is a free molecule, whose name gives the bond that breaks after a dash, or as atoms 1 and 2 of its SMILES, and one step's rate isn't a film's etch rate. The functionals' values are def2-TZVPD single points by PySCF 2.15.1, in SMD water unless another continuum is named, on B3LYP-D4's structures, which a learned potential proposed, and with B3LYP-D4's vibrations. Any CCSD(T) is Psi4 1.11's DLPNO, with MP2's correction to the basis limit and ωB97M-V's solvation. The separate reactants are the cluster alone, and the etchant with its waters, each at 1 mol/L but for water, which is pure. Every method's barrier is along the path whose top is the lowest found by ωB97M-V, though it may start from a minimum beside that path, and every method's highest free energy is on that same path, which needn't be the lowest by the other methods. These calculations missed their check against measurements. ωB97M-V's barriers are 13 kJ/mol (17%) off on average for molecules in water, and order 49 of 53 clearly different pairs rightly, but its differences are about as far off as the measured ones are large. Against films' etch rates it's 27 kJ/mol (30%) off for Si, Ge and their compounds, and 44 (54%) too low for metals' oxides. It orders only 24 of 35 clear pairs of films rightly, and wrongly makes nitride faster than silica in dilute HF, and Ge slower than Si in H₂O₂."], "members": [{"member": "GeH₃–H", "note": "Direct.", "ωB97M-V": 142.5, "PBE0-D3(BJ)": 136.0, "r²SCAN-D4": 125.4, "LC-ωPBE-D3(BJ)": 144.8, "CCSD(T)": 161.9, "ωB97M-V in C-PCM": 149.4}, {"member": "GeH₂(SiH₃)–H", "note": "Direct.", "ωB97M-V": 146.3, "PBE0-D3(BJ)": 141.8, "r²SCAN-D4": 130.1, "LC-ωPBE-D3(BJ)": 149.0, "CCSD(T)": 167.0, "ωB97M-V in C-PCM": 155.1}, {"member": "GeH(SiH₃)₂–H", "note": "Direct.", "ωB97M-V": 147.0, "PBE0-D3(BJ)": 143.6, "r²SCAN-D4": 130.9, "LC-ωPBE-D3(BJ)": 150.5, "CCSD(T)": 167.7, "ωB97M-V in C-PCM": 155.6}, {"member": "Ge(SiH₃)₃–H", "note": "Direct.", "ωB97M-V": 149.2, "PBE0-D3(BJ)": 146.0, "r²SCAN-D4": 134.9, "LC-ωPBE-D3(BJ)": 151.3, "CCSD(T)": 168.4, "ωB97M-V in C-PCM": 166.5}], "agreement": {"margin": 4.0, "all methods": {"on_each_member's_sign": {"agree": 4, "disagree": 0}, "on_each_pair's_order": {"agree": 2, "disagree": 0, "too_close_to_tell": 4}}, "PBE0-D3(BJ) against ωB97M-V": {"on_each_member's_sign": {"agree": 4, "disagree": 0}, "on_each_pair's_order": {"agree": 2, "disagree": 0, "too_close_to_tell": 4}, "mean_difference": -4.4, "mean_absolute_difference_as_percent_of_the_mean_size": 3.0, "mean_absolute_difference_in_changes_between_members_as_percent_of_their_mean_size": null}, "r²SCAN-D4 against ωB97M-V": {"on_each_member's_sign": {"agree": 4, "disagree": 0}, "on_each_pair's_order": {"agree": 2, "disagree": 0, "too_close_to_tell": 4}, "mean_difference": -15.9, "mean_absolute_difference_as_percent_of_the_mean_size": 10.9, "mean_absolute_difference_in_changes_between_members_as_percent_of_their_mean_size": null}, "LC-ωPBE-D3(BJ) against ωB97M-V": {"on_each_member's_sign": {"agree": 4, "disagree": 0}, "on_each_pair's_order": {"agree": 2, "disagree": 0, "too_close_to_tell": 4}, "mean_difference": 2.65, "mean_absolute_difference_as_percent_of_the_mean_size": 1.8, "mean_absolute_difference_in_changes_between_members_as_percent_of_their_mean_size": null}, "CCSD(T) against ωB97M-V": {"on_each_member's_sign": {"agree": 4, "disagree": 0}, "on_each_pair's_order": {"agree": 2, "disagree": 0, "too_close_to_tell": 4}, "mean_difference": 20.0, "mean_absolute_difference_as_percent_of_the_mean_size": 13.7, "mean_absolute_difference_in_changes_between_members_as_percent_of_their_mean_size": null}, "ωB97M-V in C-PCM against ωB97M-V": {"on_each_member's_sign": {"agree": 4, "disagree": 0}, "on_each_pair's_order": {"agree": 2, "disagree": 0, "too_close_to_tell": 4}, "mean_difference": 10.4, "mean_absolute_difference_as_percent_of_the_mean_size": 7.1, "mean_absolute_difference_in_changes_between_members_as_percent_of_their_mean_size": null}}}, {"quantity": "the path's highest free energy above the separate reactants at 25 °C, in kJ/mol", "methods_and_checks": ["Each cluster is a free molecule, whose name gives the bond that breaks after a dash, or as atoms 1 and 2 of its SMILES, and one step's rate isn't a film's etch rate. The functionals' values are def2-TZVPD single points by PySCF 2.15.1, in SMD water unless another continuum is named, on B3LYP-D4's structures, which a learned potential proposed, and with B3LYP-D4's vibrations. Any CCSD(T) is Psi4 1.11's DLPNO, with MP2's correction to the basis limit and ωB97M-V's solvation. The separate reactants are the cluster alone, and the etchant with its waters, each at 1 mol/L but for water, which is pure. Every method's barrier is along the path whose top is the lowest found by ωB97M-V, though it may start from a minimum beside that path, and every method's highest free energy is on that same path, which needn't be the lowest by the other methods. These calculations missed their check against measurements. ωB97M-V's barriers are 13 kJ/mol (17%) off on average for molecules in water, and order 49 of 53 clearly different pairs rightly, but its differences are about as far off as the measured ones are large. Against films' etch rates it's 27 kJ/mol (30%) off for Si, Ge and their compounds, and 44 (54%) too low for metals' oxides. It orders only 24 of 35 clear pairs of films rightly, and wrongly makes nitride faster than silica in dilute HF, and Ge slower than Si in H₂O₂."], "members": [{"member": "GeH₃–H", "ωB97M-V": 142.5, "PBE0-D3(BJ)": 136.0, "r²SCAN-D4": 125.4, "LC-ωPBE-D3(BJ)": 144.8, "CCSD(T)": 161.9, "ωB97M-V in C-PCM": 149.4}, {"member": "GeH₂(SiH₃)–H", "ωB97M-V": 146.3, "PBE0-D3(BJ)": 141.8, "r²SCAN-D4": 130.1, "LC-ωPBE-D3(BJ)": 149.0, "CCSD(T)": 167.0, "ωB97M-V in C-PCM": 155.1}, {"member": "GeH(SiH₃)₂–H", "ωB97M-V": 147.0, "PBE0-D3(BJ)": 143.6, "r²SCAN-D4": 130.9, "LC-ωPBE-D3(BJ)": 150.5, "CCSD(T)": 167.7, "ωB97M-V in C-PCM": 155.6}, {"member": "Ge(SiH₃)₃–H", "ωB97M-V": 149.2, "PBE0-D3(BJ)": 146.0, "r²SCAN-D4": 134.9, "LC-ωPBE-D3(BJ)": 151.3, "CCSD(T)": 168.4, "ωB97M-V in C-PCM": 166.5}], "agreement": {"margin": 4.0, "all methods": {"on_each_member's_sign": {"agree": 4, "disagree": 0}, "on_each_pair's_order": {"agree": 2, "disagree": 0, "too_close_to_tell": 4}}, "PBE0-D3(BJ) against ωB97M-V": {"on_each_member's_sign": {"agree": 4, "disagree": 0}, "on_each_pair's_order": {"agree": 2, "disagree": 0, "too_close_to_tell": 4}, "mean_difference": -4.4, "mean_absolute_difference_as_percent_of_the_mean_size": 3.0, "mean_absolute_difference_in_changes_between_members_as_percent_of_their_mean_size": null}, "r²SCAN-D4 against ωB97M-V": {"on_each_member's_sign": {"agree": 4, "disagree": 0}, "on_each_pair's_order": {"agree": 2, "disagree": 0, "too_close_to_tell": 4}, "mean_difference": -15.9, "mean_absolute_difference_as_percent_of_the_mean_size": 10.9, "mean_absolute_difference_in_changes_between_members_as_percent_of_their_mean_size": null}, "LC-ωPBE-D3(BJ) against ωB97M-V": {"on_each_member's_sign": {"agree": 4, "disagree": 0}, "on_each_pair's_order": {"agree": 2, "disagree": 0, "too_close_to_tell": 4}, "mean_difference": 2.65, "mean_absolute_difference_as_percent_of_the_mean_size": 1.8, "mean_absolute_difference_in_changes_between_members_as_percent_of_their_mean_size": null}, "CCSD(T) against ωB97M-V": {"on_each_member's_sign": {"agree": 4, "disagree": 0}, "on_each_pair's_order": {"agree": 2, "disagree": 0, "too_close_to_tell": 4}, "mean_difference": 20.0, "mean_absolute_difference_as_percent_of_the_mean_size": 13.7, "mean_absolute_difference_in_changes_between_members_as_percent_of_their_mean_size": null}, "ωB97M-V in C-PCM against ωB97M-V": {"on_each_member's_sign": {"agree": 4, "disagree": 0}, "on_each_pair's_order": {"agree": 2, "disagree": 0, "too_close_to_tell": 4}, "mean_difference": 10.4, "mean_absolute_difference_as_percent_of_the_mean_size": 7.1, "mean_absolute_difference_in_changes_between_members_as_percent_of_their_mean_size": null}}}, {"quantity": "the free energy of the whole reaction with the neutral reagent, between separate molecules with no explicit water at 25 °C, in kJ/mol", "methods_and_checks": ["Each cluster is a free molecule, whose name gives the bond that breaks after a dash, or as atoms 1 and 2 of its SMILES, and one step's rate isn't a film's etch rate. The functionals' values are def2-TZVPD single points by PySCF 2.15.1, in SMD water unless another continuum is named, on B3LYP-D4's structures, which a learned potential proposed, and with B3LYP-D4's vibrations. Any CCSD(T) is Psi4 1.11's DLPNO, with MP2's correction to the basis limit and ωB97M-V's solvation. The separate reactants are the cluster alone, and the etchant with its waters, each at 1 mol/L but for water, which is pure.", "Against eight measured equilibria, ωB97M-V's net reactions are 28 kJ/mol (109%) too favourable for the four in which HF replaces a borate's OH, and 6 (47%) off on average for the rest.", "Against the NBS tables (Wagman et al., J. Phys. Chem. Ref. Data 11, Suppl. 2, 1982), ωB97M-V in SMD hydrates a lone HF 14 kJ/mol (43%) too weakly, and a water 4 kJ/mol (16%) too strongly, which by itself makes the side with HF too high."], "members": [{"member": "GeH₃–H", "ωB97M-V": -30.3, "PBE0-D3(BJ)": -22.2, "r²SCAN-D4": -33.8, "LC-ωPBE-D3(BJ)": -26.1, "CCSD(T)": -23.2, "ωB97M-V in C-PCM": -28.6}, {"member": "GeH₂(SiH₃)–H", "ωB97M-V": -25.3, "PBE0-D3(BJ)": -16.9, "r²SCAN-D4": -29.1, "LC-ωPBE-D3(BJ)": -20.6, "CCSD(T)": -17.2, "ωB97M-V in C-PCM": -25.4}, {"member": "GeH(SiH₃)₂–H", "ωB97M-V": -20.9, "PBE0-D3(BJ)": -12.3, "r²SCAN-D4": -25.2, "LC-ωPBE-D3(BJ)": -15.5, "CCSD(T)": -12.2, "ωB97M-V in C-PCM": -22.3}, {"member": "Ge(SiH₃)₃–H", "ωB97M-V": -15.0, "PBE0-D3(BJ)": -6.5, "r²SCAN-D4": -20.0, "LC-ωPBE-D3(BJ)": -8.9, "CCSD(T)": -5.6, "ωB97M-V in C-PCM": -17.6}], "agreement": {"margin": 4.0, "all methods": {"on_each_member's_sign": {"agree": 4, "disagree": 0}, "on_each_pair's_order": {"agree": 4, "disagree": 0, "too_close_to_tell": 2}}, "PBE0-D3(BJ) against ωB97M-V": {"on_each_member's_sign": {"agree": 4, "disagree": 0}, "on_each_pair's_order": {"agree": 6, "disagree": 0}, "mean_difference": 8.4, "mean_absolute_difference_as_percent_of_the_mean_size": 36.7, "mean_absolute_difference_in_changes_between_members_as_percent_of_their_mean_size": 3.2}, "r²SCAN-D4 against ωB97M-V": {"on_each_member's_sign": {"agree": 4, "disagree": 0}, "on_each_pair's_order": {"agree": 5, "disagree": 0, "too_close_to_tell": 1}, "mean_difference": -4.15, "mean_absolute_difference_as_percent_of_the_mean_size": 18.1, "mean_absolute_difference_in_changes_between_members_as_percent_of_their_mean_size": 9.9}, "LC-ωPBE-D3(BJ) against ωB97M-V": {"on_each_member's_sign": {"agree": 4, "disagree": 0}, "on_each_pair's_order": {"agree": 6, "disagree": 0}, "mean_difference": 5.1, "mean_absolute_difference_as_percent_of_the_mean_size": 22.3, "mean_absolute_difference_in_changes_between_members_as_percent_of_their_mean_size": 12.7}, "CCSD(T) against ωB97M-V": {"on_each_member's_sign": {"agree": 4, "disagree": 0}, "on_each_pair's_order": {"agree": 6, "disagree": 0}, "mean_difference": 8.33, "mean_absolute_difference_as_percent_of_the_mean_size": 36.4, "mean_absolute_difference_in_changes_between_members_as_percent_of_their_mean_size": 14.9}, "ωB97M-V in C-PCM against ωB97M-V": {"on_each_member's_sign": {"agree": 4, "disagree": 0}, "on_each_pair's_order": {"agree": 4, "disagree": 0, "too_close_to_tell": 2}, "mean_difference": -0.6, "mean_absolute_difference_as_percent_of_the_mean_size": 6.3, "mean_absolute_difference_in_changes_between_members_as_percent_of_their_mean_size": 28.2}}}]}